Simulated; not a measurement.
{"formula": "Mg3Ru2Ga3", "space_group": "P-62m", "property": "electric field gradients and quadrupole couplings", "method": {"name": "r²SCAN", "program": "dft", "known_error": "In our tests on 74 crystals, 83 quadrupole couplings of various elements lay typically 10% from the measured ones, and within 25% four times in five, though small ones can be far off."}, "notes": ["The gradients are for atoms at rest. Vzz is the tensor's principal value of largest size. A coupling is the size of eQVzz/h, for the isotope's tabulated quadrupole moment Q (Stone, IAEA, INDC(NDS)-0833, 2021)."], "caution": "Some of these results are doubtful; see the notes after them.", "values": {"sites": {"Mg": {"Vzz_1e21_V_per_m2": 1.87, "asymmetry": 0.31, "isotope": "25Mg", "quadrupole_coupling_size_MHz": 9.01, "highest_NQR_line_MHz": 2.66}, "Ru": {"Vzz_1e21_V_per_m2": -3.58, "asymmetry": 0.0, "isotope": "101Ru", "quadrupole_coupling_size_MHz": 39.8, "highest_NQR_line_MHz": 12.0}, "Ga": {"Vzz_1e21_V_per_m2": -9.55, "asymmetry": 0.86, "Vzz_axis": "at right angles to c", "isotope": "69Ga", "quadrupole_coupling_size_MHz": 39.5, "highest_NQR_line_MHz": 22.1}}}, "structure": {"cell": {"a": 7.074, "c": 3.013}, "sites": [["Mg", "3f", 0.2432, 0, 0], ["Ru", "2c", "1/3", "2/3", 0], ["Ga", "3g", 0.5835, 0, 0.5]], "relaxed_in": "r²SCAN", "starting_structure": "a calculated one from the Alexandria database"}, "ground_state": {"method": "r²SCAN", "program": "dft", "energy_above_hull_meV_per_atom": 99, "magnetic_order": "none"}, "notes_on_the_results": {"notes": ["By Löwdin's projections, Ga's p orbital along the axis of Vzz holds 0.92 electrons, and the two across it 0.87 each on average. These counts move charge from anions to cations, so they compare only between sites with like neighbours, and to about 0.03 electron. In our tests an imbalance of under 0.2 electron followed the gradient poorly.", "At Mg and Ru, a coarser mesh of k-points may change the gradient by up to a quarter, or by 0.04 × 10²¹ V/m² where it is small.", "Where the asymmetry is near 1, Vzz's sign and axis say little."]}, "run_times": {"this_property": ["r²SCAN single point with electric field gradients (8 atoms, 3,888 k-points): 9 s on 16 vCPUs (AMD EPYC).", "r²SCAN single point with electric field gradients (8 atoms, 1,701 k-points): 13 s on 4 vCPUs (AMD EPYC).", "r²SCAN single point (8 atoms, 784 k-points): 40 s on 4 vCPUs (Intel Xeon).", "Together these used 5.9 vCPU-minutes."]}}